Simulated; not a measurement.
{"formula": "Sr3Cu2P4", "space_group": "C2/m", "property": "orbital make-up of the electronic states", "method": {"name": "r²SCAN, with Löwdin's projections of the states", "program": "our DFT code", "known_error": "In our tests on 61 crystals, our DFT code and VASP agreed within 0.05 eV on a centre and 1 point on a share nine times in ten, but another choice of orbitals often changes a share by 10 to 60% of itself, and typically moves a centre by 0.1 eV, or by 0.3 for an early metal's d and 0.7 for a metal's p."}, "notes": ["Our DFT code projects the states on free atoms' orbitals, made orthogonal by Löwdin's method, and our own script averages over energy, so counts and shares are approximate.", "A shell's centre is the mean energy of the middle 80% of its filled states, over all its element's atoms, and its marks are the means around their 10% and 90% points. Its count includes its share of the bonds, so a formally empty shell has one too.", "Energies are from the Fermi level, and states are counted down to −12 eV, or −17 for P 3p. A shell may have gaps between its marks, so its centre is a mean and needn't be a level. Weight in a distant band can pull a mark far out, and the centre too.", "Densities of states are of both spins, and are converged to about 5%, except beside narrow peaks and in dips. Those at the Fermi level are averaged over about 0.1 eV, so beside a steep edge they take in its tail.", "The rest of the states lies in shells that aren't named, such as most elements' outer s, or in no orbital, as between the atoms. Most metals' empty p shells aren't projected on, so their neighbours' counts and shares take in part of that weight.", "The empty d shell of Sr is projected on for the shares, and not for the counts.", "The d shell of Sr is wide enough to take in part of the neighbours' states, so its weight at the Fermi level can be too high."], "values": {"filled_shells": {"Cu 3d": {"electrons_per_atom": 9.7, "centre_eV": -3.54, "lower_mark_eV": -4.5, "upper_mark_eV": -2.3}, "P 3p": {"electrons_per_atom": 4.3, "centre_eV": -3.19, "lower_mark_eV": -6.2, "upper_mark_eV": -1.0}}, "states_at_the_fermi_level_per_eV_per_atom": 0.12, "mean_states_per_eV_per_atom_in_ranges_from_the_fermi_level": {"−1.5 to 0 eV": 0.43, "−0.3 to 0 eV": 0.064, "0 to 0.3 eV": 0.21, "0 to 1.5 eV": 0.2}, "shares_at_the_fermi_level_percent": {"P 3p": 63, "Sr 4d": 15, "Cu 3d": 12, "the rest": 10}, "states_at_the_fermi_level_per_eV_per_atom_of_its_element": {"Sr 4d": 0.057, "Cu 3d": 0.068, "P 3p": 0.18}}, "structure": {"cell": {"a": 11.372, "b": 4.066, "c": 8.559, "beta": 100.96}, "sites": [["Sr", "2a", 0, 0, 0], ["Sr", "4i", 0.3605, 0, 0.344], ["Cu", "4i", 0.3662, 0, 0.7344], ["P", "4i", 0.0874, 0, 0.3562], ["P", "4i", 0.2783, 0, 0.9511]], "relaxed_in": "r²SCAN", "starting_structure": "a calculated one from the Alexandria database"}, "ground_state": {"method": "r²SCAN", "program": "our DFT code", "energy_above_hull_meV_per_atom": 44, "magnetic_order": "none"}, "notes_on_the_results": {"notes": ["Within 1.5 eV of the Fermi level the density of states, per eV and atom and averaged over about 0.1 eV, is highest (0.80) at −1.45 eV. Within 1.5 eV of the Fermi level it is lowest (0.061) at −0.15 eV."]}, "run_times": {"this_property": ["Our DFT code, r²SCAN single point with density of states, 2 runs (9 atoms, 405 k-points, 2,312-point k-mesh for the density of states): 32 to 38 s each on 16 vCPUs (AMD EPYC).", "Of these, the runs added for the analysis of the shells (methods run: r²SCAN) used 8.5 vCPU-minutes.", "Of these, the runs added for the analysis of the Fermi level (methods run: r²SCAN) used 10 vCPU-minutes.", "A calculation may also rest on runs that weren't added for it."]}}